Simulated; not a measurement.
{"formula": "NH4SbO2", "space_group": "P2_1/c", "property": "Mössbauer parameters", "of": {"nucleus": "121Sb"}, "method": {"name": "r²SCAN+rVV10", "program": "dft", "known_error": "In our tests its isomer shifts missed 16 measured ones by 0.5 mm/s on average, and its quadrupole couplings missed 83 measured ones of various elements, three of them Sb's, by 10% in the median."}, "notes": ["The parameters are for atoms at rest. Velocities are for the γ ray of 37.13 keV. The coupling is eQVzz, for the ground level's tabulated quadrupole moment Q of −543 mb (Stone, IAEA, INDC(NDS)-0833, 2021).", "The isomer shift is against InSb, from the density at the nucleus by a straight line that is fitted to the measured shifts of 16 sites. In our tests that line put InSb itself at +0.47 mm/s, and not at zero. How well it ranks similar crystals hasn't been tested.", "Spin–orbit coupling is left out, which can move the gradients at and beside Sb. In our tests it moved some heavy elements' by next to nothing, and Bi's in Bi₂Se₃ by over half.", "The remaining notes are on the crystal's structure and ground state.", "The gap in r²SCAN+rVV10 is typically 20 to 30% too narrow, by our tests."], "structure": {"cell": {"a": 5.283, "b": 4.773, "c": 12.63, "beta": 92.69}, "sites": [["N", "4e", 0.2472, 0.2466, 0.005], ["H", "4e", 0.0916, 0.2489, 0.0525], ["H", "4e", 0.2417, 0.0633, 0.9586], ["H", "4e", 0.2407, 0.0736, 0.4563], ["H", "4e", 0.4148, 0.2495, 0.0508], ["Sb", "4e", 0.2645, 0.724, 0.2485], ["O", "4e", 0.2336, 0.7438, 0.8985], ["O", "4e", 0.3696, 0.1786, 0.7519]], "relaxed_in": "r²SCAN+rVV10", "starting_structure": "a guess, made by putting other elements into another crystal's structure, and relaxing or resizing it with learned potentials"}, "values": {"sites": {"Sb": {"isomer_shift_mm_per_s": -1.69, "quadrupole_coupling_mm_per_s": 17.84, "Vzz_1e21_V_per_m2": -40.7, "asymmetry": 0.46, "Vzz_axis": "at 42° to its shortest bond (to O)"}}}, "ground_state": {"method": "r²SCAN+rVV10", "program": "dft", "energy_above_hull_meV_per_atom": 0, "magnetic_order": "none"}, "notes_on_the_results": {"notes": ["By Löwdin's projections, Sb's valence shell holds 1.65 s and 2.04 p electrons, of which the p orbital along the axis of Vzz holds 0.93 electrons, and the two across it 0.55 each on average. These counts move charge from anions to cations, so they compare only between sites with like neighbours, and to about 0.03 electron. In our tests such counts followed large changes of a gradient, but not always those of about 10%. In a few test crystals an s electron was worth about −19 mm/s of shift, and a p electron +1."]}, "run_times": {"this_property": ["r²SCAN+rVV10 single point with electric field gradients (32 atoms, 120 k-points): 14 s on 16 vCPUs (Intel Xeon).", "r²SCAN+rVV10 single point (32 atoms, 120 k-points): 23 s on 16 vCPUs (Intel Xeon).", "Together these used 9.9 vCPU-minutes."]}}